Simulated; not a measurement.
{"formula": "RuAuAl2", "space_group": "P4/mmm", "property": "Mössbauer parameters", "of": {"nucleus": "99Ru"}, "method": {"name": "r²SCAN", "program": "dft", "known_error": "In our tests its isomer shifts missed 11 measured ones by 0.06 mm/s on average, of a range of 1.9."}, "notes": ["The parameters are for atoms at rest. Velocities are for the γ ray of 89.4 keV. The coupling is eQVzz, for the excited level's tabulated quadrupole moment Q of +231 mb (Stone, IAEA, INDC(NDS)-0833, 2021).", "The isomer shift is against Ru metal, from the density at the nucleus by a straight line that is fitted to the measured shifts of 11 sites. Four of those are complex ions, which we calculated in salts of our own choice. We haven't compared this nucleus's calculated couplings with measured ones.", "Spin–orbit coupling is left out, which can move the gradients at and beside Au. In our tests it moved some heavy elements' by next to nothing, and Bi's in Bi₂Se₃ by over half."], "structure": {"cell": {"a": 3.134, "c": 5.857}, "sites": [["Ru", "1a", 0, 0, 0], ["Au", "1b", 0, 0, 0.5], ["Al", "2h", 0.5, 0.5, 0.2295]], "relaxed_in": "r²SCAN", "starting_structure": "a calculated one from the Alexandria database"}, "values": {"sites": {"Ru": {"isomer_shift_mm_per_s": -0.5, "quadrupole_coupling_mm_per_s": 0.18, "Vzz_1e21_V_per_m2": 2.38, "asymmetry": 0, "Vzz_axis": "along c"}}}, "ground_state": {"method": "r²SCAN", "program": "dft", "energy_above_hull_meV_per_atom": 14, "magnetic_order": "none"}, "notes_on_the_results": {"notes": ["By Löwdin's projections, Ru's d orbitals hold 7.69 electrons, and dxy + dx²−y² − (dxz + dyz)/2 − dz² is −0.03, with z along the axis of Vzz. These counts move charge from anions to cations, so they compare only between sites with like neighbours, and to about 0.03 electron. A positive imbalance makes Vzz more positive, but uneven p orbitals, which aren't counted, often outweigh it."]}, "run_times": {"this_property": ["r²SCAN single point with electric field gradients (4 atoms, 16,848 k-points): 9 s on 16 vCPUs (AMD EPYC).", "r²SCAN single point with electric field gradients (4 atoms, 6,776 k-points): 13 s on 4 vCPUs (AMD EPYC).", "r²SCAN single point (4 atoms, 3,600 k-points): 10 s on 4 vCPUs (AMD EPYC).", "Together these used 3.9 vCPU-minutes."]}}